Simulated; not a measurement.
{"formula": "V4ZnGaN2", "space_group": "P-6m2", "property": "Bader charges", "method": {"name": "r²SCAN, with Bader's analysis of the density", "program": "our DFT code", "known_error": "In our tests on over 100 crystals, our DFT code's and VASP's mean charges of an element differed by 0.01 e in the median, and by about 0.3 e at most, in perchlorates, where our DFT code's match a calculation with all the electrons."}, "notes": ["A Bader charge is not an oxidation state: in a salt it's usually smaller, and in an alloy it also counts how the atoms share the space.", "Our own script averages the atoms' charges, and gives any maximum of the density on a bond between two like atoms of a non-metal or metalloid to those atoms.", "Electrons between the atoms, as in an electride, count as an atom's unless the density has a maximum there.", "The remaining notes are on the crystal's structure and ground state.", "r²SCAN can give a metal moments that are too large, or that the real one lacks, and can choose the wrong order."], "structure": {"cell": {"a": 2.871, "c": 13.013}, "sites": [["V", "2g", 0, 0, 0.3373], ["V", "2h", "1/3", "2/3", 0.1655], ["Zn", "1a", 0, 0, 0], ["Ga", "1d", "1/3", "2/3", 0.5], ["N", "2i", "2/3", "1/3", 0.2509]], "relaxed_in": "r²SCAN", "starting_structure": "a calculated one from the Open Quantum Materials Database"}, "values": {"mean_charges_e": {"V": 1.16, "Zn": -0.54, "Ga": -0.65, "N": -1.72}, "mean_basin_volumes_Å3": {"V": 9.9, "Zn": 16.7, "Ga": 17.4, "N": 9.6}}, "ground_state": {"method": "r²SCAN", "program": "our DFT code", "energy_above_hull_meV_per_atom": 36, "magnetic_order": "antiferromagnetic"}, "run_times": {"this_property": ["Our DFT code, r²SCAN single point with Bader charges (16 atoms, 648 k-points, spin-polarised): 3.5 min on 16 vCPUs (AMD EPYC)."]}}